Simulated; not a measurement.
{"material": "amorphous SiO₂/largely crystalline HfO₂ with an oxide layer of 75% W and 25% Ge", "family": "dipole layers between amorphous silica and largely crystalline hafnia", "design": {"dopant": "W", "codopant": "Ge", "share": 25}, "added_cations_1e14_per_cm2": {"Ge": 1.81, "W": 5.44}, "method": "Learned potentials made this structure. NEP89 quenched the two films, and PET-MAD relaxed them, and then, with every mass set to 25 u, melted the middle of the stack at 5000 K, held it at 3200 K for 4.5 ps, cooled it to 1400 K in 9 ps and then to 100 K, and relaxed it. r²SCAN at 500 eV (PAW, Γ point, dipole correction) then relaxed it for up to 12 steps, towards 0.12 eV/Å. Atoms tagged 0 stayed where the potentials put them, and those tagged 2 moved as one body. The undoped stacks' and crystalline oxides' values were calculated beforehand in the DFT code, with the same PAW files. A threshold shift is the vacuum step of a blank, which is the same stack with a layer of HfO₂, less this stack's.", "check_against_measurements": "This method missed its check: for six elements, differences between mean shifts were 0.32 V off, where 0.25 was allowed and predicting no change gives 0.44. That supports a large change's direction, and not its size. The other quantities are unchecked. No measured shift was compared for Ge. No measured shift was compared for W.", "limits": "There is no silicon channel, gate metal or fixed charge, and the layer was put at the interface by hand. The potentials have no explicit long-range electrostatics. PET-MAD's energies favour large dipoles more than r²SCAN's do, so it probably exaggerates differences between layers. The slab's free faces can set its gap. The melt's height is fixed by an assumed volume for each oxide, which the added thickness mostly repeats.", "note": "This is one small glass. Its step scatters from glass to glass by 0.6 to 1.2 V, depending on the layer, so only the mean of many is a prediction. A state's shares are as the DFT code divides it among the atoms, and another division would give other shares.", "zero_of_the_shifts": "The blank only adds HfO₂ to HfO₂, which should shift nothing, yet its vacuum step lies 0.26 ± 0.05 V from that of the stack with no layer, for an unknown cause. So the zero of these shifts is unsure by about that much, and those from the blank were mostly more negative than the measured ones.", "threshold_shift_of_all_cells_V": {"mean": -0.291, "standard_error": 0.09, "cells": 120, "mean_from_the_stack_with_no_layer": -0.028}, "r2SCAN": {"vacuum_step_hafnia_less_silica_eV": -0.372, "slab_gap_eV": 2.404, "highest_filled_state_shares": {"Si": 0.0, "O": 0.94, "Hf": 0.06, "W": 0.0, "Ge": 0.0}, "lowest_empty_state_shares": {"Si": 0.01, "O": 0.41, "Hf": 0.02, "W": 0.57, "Ge": 0.0}, "threshold_shift_V": -1.494, "largest_force_left_eV_per_angstrom": 0.111, "dopants": {"Ge": {"effective_coordination_number": 4.15, "oxygen_bond_angstrom": 1.783, "share_of_its_oxygens_on_Si": 0.12, "share_of_its_oxygens_on_Hf": 0.5}, "W": {"effective_coordination_number": 4.5, "oxygen_bond_angstrom": 1.83, "share_of_its_oxygens_on_Si": 0.2, "share_of_its_oxygens_on_Hf": 0.4}}, "Si_O_Si_bridges": 45, "oxygens_on_one_Si": 6, "O_O_bonds": 0}, "structure_from_the_learned_potentials": {"cell_angstrom": [10.5, 10.5, 30.0], "elements": "Si O O O O Si O Si O O O O O O O O Si O O O O Si Si O Si Si Si Si O O O O O O O O O Si O O O Si Si O O O Si O Si Si Si Si O O Si O O O O O O O Si Si O O Si Si O Si O O O O O O O Hf O O O O O O Hf Hf Hf Hf Hf Hf Hf O O Hf Hf Hf Hf Hf Hf Hf Hf Hf Hf O O O O O Hf O O O Hf O O Hf O O O O O O O O O O O O O Hf O O Hf O O O O O Hf O O O O O W O O O O O O O Ge O O W W O O W W O O O Ge O O O O O O O W O", "tags": "000001100110010111111111100010001000000110111110011101001001010011111110221112121112121112222121111112212212211121221112221222122211222211122112111111111111111111111111111111", "positions_angstrom": [[9.438, 1.567, 7.182], [3.667, 6.087, 7.341], [10.252, 8.343, 5.561], [7.912, 2.169, 7.335], [0.241, 3.894, 8.463], [0.65, 8.179, 11.755], [3.692, 2.521, 12.057], [0.986, 3.529, 7.09], [6.335, 0.138, 7.096], [7.848, 5.045, 13.19], [6.194, 9.588, 9.774], [3.45, 8.221, 8.865], [4.907, 9.695, 5.204], [1.712, 2.335, 10.289], [9.073, 8.654, 8.061], [1.898, 4.299, 12.177], [1.421, 5.521, 13.126], [5.176, 0.567, 11.546], [9.79, 5.177, 11.058], [0.619, 10.226, 14.289], [1.532, 9.542, 11.944], [6.33, 8.042, 10.257], [8.868, 2.143, 10.936], [1.506, 6.861, 12.192], [9.683, 4.689, 9.469], [6.342, 1.71, 7.452], [2.511, 9.424, 8.274], [1.383, 8.343, 5.765], [9.938, 8.32, 12.822], [2.467, 2.821, 7.212], [5.47, 8.047, 7.145], [5.261, 2.635, 6.635], [9.081, 2.978, 12.322], [9.355, 0.16, 6.401], [1.267, 4.969, 6.416], [10.402, 2.577, 6.326], [9.43, 6.233, 8.801], [3.481, 10.419, 5.616], [10.253, 1.352, 8.576], [1.754, 10.364, 9.361], [5.554, 6.892, 9.371], [2.72, 5.62, 6.095], [4.38, 1.249, 12.771], [8.733, 3.344, 9.788], [5.855, 1.642, 9.032], [5.675, 7.879, 11.751], [2.125, 2.753, 11.818], [7.583, 8.795, 5.816], [6.082, 9.27, 6.281], [6.181, 0.648, 10.284], [1.666, 0.172, 13.127], [9.241, 7.721, 9.37], [2.229, 6.995, 5.331], [10.088, 1.035, 10.919], [9.071, 9.065, 6.472], [2.196, 9.582, 5.046], [3.996, 0.922, 19.139], [1.453, 8.596, 7.371], [3.56, 4.339, 5.428], [7.911, 7.742, 10.298], [3.37, 10.364, 7.257], [0.037, 8.124, 10.261], [4.518, 7.212, 8.154], [3.714, 2.834, 6.115], [7.564, 1.208, 10.908], [10.397, 5.12, 13.547], [10.326, 8.799, 14.328], [9.27, 4.58, 12.514], [1.319, 1.72, 12.783], [0.767, 1.093, 9.788], [3.272, 0.228, 13.405], [3.457, 1.497, 5.185], [0.289, 9.817, 22.927], [3.794, 2.043, 23.136], [9.468, 0.694, 17.535], [6.973, 3.24, 15.185], [3.87, 3.512, 19.443], [7.292, 0.571, 24.516], [5.636, 3.419, 21.288], [7.288, 9.817, 22.929], [6.971, 3.793, 19.111], [3.917, 6.59, 19.184], [1.826, 3.307, 21.241], [5.54, 6.978, 24.947], [7.318, 4.818, 20.896], [3.792, 0.57, 24.515], [7.802, 9.905, 17.698], [7.231, 10.121, 20.838], [1.913, 7.27, 19.56], [2.04, 8.408, 23.412], [9.041, 3.162, 23.432], [9.039, 4.536, 24.901], [2.042, 1.721, 24.951], [9.118, 7.444, 19.629], [5.541, 8.408, 23.412], [0.182, 10.053, 20.91], [2.318, 2.2, 19.598], [5.624, 2.216, 19.557], [5.451, 7.323, 18.012], [4.02, 5.052, 20.811], [3.86, 9.913, 20.827], [7.29, 5.828, 24.526], [3.79, 5.828, 24.526], [5.456, 8.785, 21.248], [9.04, 6.977, 24.947], [5.539, 9.782, 24.879], [5.15, 4.86, 14.009], [2.038, 4.536, 24.9], [5.542, 3.16, 23.432], [2.607, 9.074, 16.336], [8.77, 3.537, 17.316], [0.554, 3.082, 18.912], [0.29, 5.827, 24.525], [0.485, 2.573, 15.985], [3.789, 4.568, 22.947], [0.291, 0.571, 24.515], [9.062, 0.574, 20.671], [5.543, 0.805, 21.072], [3.724, 7.882, 14.049], [0.29, 4.569, 22.945], [5.54, 4.536, 24.9], [7.291, 4.57, 22.946], [2.208, 8.544, 21.313], [0.291, 2.046, 23.136], [9.043, 9.78, 24.88], [2.039, 6.977, 24.945], [7.102, 0.55, 16.087], [3.791, 7.292, 23.13], [0.29, 7.291, 23.128], [9.041, 8.407, 23.412], [9.015, 8.629, 21.338], [9.074, 3.489, 21.283], [2.042, 3.16, 23.432], [9.042, 1.72, 24.954], [7.29, 7.291, 23.129], [7.293, 2.046, 23.137], [7.503, 6.227, 18.697], [2.114, 5.828, 20.954], [0.193, 4.649, 20.837], [5.544, 1.72, 24.954], [2.042, 9.783, 24.88], [8.956, 5.985, 21.048], [7.406, 8.744, 19.33], [3.786, 9.816, 22.927], [6.695, 4.982, 14.697], [0.201, 6.062, 19.314], [1.915, 0.963, 17.806], [2.28, 5.692, 14.534], [5.237, 1.839, 14.01], [6.571, 7.01, 14.432], [9.246, 8.205, 17.606], [4.323, 0.654, 16.232], [7.497, 4.77, 17.669], [4.977, 9.251, 17.924], [6.874, 8.236, 16.703], [10.14, 2.363, 17.441], [5.8, 1.689, 15.801], [6.108, 5.23, 16.649], [2.838, 9.149, 19.028], [5.412, 8.094, 13.567], [3.27, 10.21, 17.554], [0.873, 7.762, 14.981], [0.297, 8.645, 19.512], [6.992, 0.758, 18.96], [8.411, 7.493, 16.232], [1.818, 6.73, 17.314], [8.919, 8.757, 15.1], [5.733, 5.983, 20.969], [5.887, 9.676, 13.975], [1.939, 0.645, 20.783], [8.432, 5.768, 15.999], [4.219, 6.992, 16.42], [2.51, 7.129, 15.761], [5.55, 2.584, 17.303]]}, "structure_after_r2SCAN": {"cell_angstrom": [10.5, 10.5, 30.0], "elements": "Si O O O O Si O Si O O O O O O O O Si O O O O Si Si O Si Si Si Si O O O O O O O O O Si O O O Si Si O O O Si O Si Si Si Si O O Si O O O O O O O Si Si O O Si Si O Si O O O O O O O Hf O O O O O O Hf Hf Hf Hf Hf Hf Hf O O Hf Hf Hf Hf Hf Hf Hf Hf Hf Hf O O O O O Hf O O O Hf O O Hf O O O O O O O O O O O O O Hf O O Hf O O O O O Hf O O O O O W O O O O O O O Ge O O W W O O W W O O O Ge O O O O O O O W O", "tags": "000001100110010111111111100010001000000110111110011101001001010011111110221112121112121112222121111112212212211121221112221222122211222211122112111111111111111111111111111111", "positions_angstrom": [[9.438, 1.567, 7.182], [3.667, 6.087, 7.341], [10.252, 8.343, 5.561], [7.912, 2.169, 7.335], [0.241, 3.894, 8.463], [0.758, 8.202, 11.707], [3.804, 2.518, 11.943], [0.986, 3.529, 7.09], [6.335, 0.138, 7.096], [7.981, 5.082, 13.137], [6.275, 9.586, 9.728], [3.45, 8.221, 8.865], [4.907, 9.695, 5.204], [1.76, 2.354, 10.224], [9.073, 8.654, 8.061], [2.04, 4.332, 12.071], [1.568, 5.54, 13.044], [5.251, 0.526, 11.52], [9.9, 5.176, 11.038], [0.738, 10.262, 14.233], [1.637, 9.57, 11.888], [6.384, 8.043, 10.23], [8.92, 2.161, 10.942], [1.624, 6.881, 12.108], [9.705, 4.7, 9.469], [6.342, 1.71, 7.452], [2.511, 9.424, 8.274], [1.383, 8.343, 5.765], [10.072, 8.333, 12.793], [2.467, 2.821, 7.212], [5.47, 8.047, 7.145], [5.261, 2.635, 6.635], [9.183, 2.989, 12.32], [9.355, 0.16, 6.401], [1.267, 4.969, 6.416], [10.402, 2.577, 6.326], [9.43, 6.233, 8.801], [3.481, 10.419, 5.616], [10.253, 1.352, 8.576], [1.764, 10.373, 9.345], [5.581, 6.902, 9.353], [2.72, 5.62, 6.095], [4.476, 1.271, 12.72], [8.747, 3.369, 9.803], [5.877, 1.644, 9.032], [5.752, 7.886, 11.724], [2.237, 2.778, 11.734], [7.583, 8.795, 5.816], [6.082, 9.27, 6.281], [6.249, 0.638, 10.263], [1.774, 0.209, 13.071], [9.284, 7.725, 9.367], [2.229, 6.995, 5.331], [10.141, 1.05, 10.918], [9.071, 9.065, 6.472], [2.196, 9.582, 5.046], [4.23, 0.87, 19.035], [1.453, 8.596, 7.371], [3.56, 4.339, 5.428], [7.962, 7.737, 10.302], [3.37, 10.364, 7.257], [0.1, 8.137, 10.224], [4.518, 7.212, 8.154], [3.714, 2.834, 6.115], [7.624, 1.214, 10.886], [10.559, 5.116, 13.496], [10.484, 8.818, 14.292], [9.398, 4.591, 12.501], [1.435, 1.756, 12.712], [0.795, 1.112, 9.772], [3.372, 0.267, 13.371], [3.457, 1.497, 5.185], [0.535, 9.744, 22.84], [4.039, 1.97, 23.048], [9.694, 0.682, 17.388], [7.166, 3.21, 15.064], [4.098, 3.446, 19.361], [7.538, 0.498, 24.429], [5.881, 3.348, 21.195], [7.534, 9.744, 22.842], [7.202, 3.745, 19.01], [4.154, 6.528, 19.096], [2.064, 3.241, 21.154], [5.786, 6.905, 24.86], [7.56, 4.751, 20.822], [4.037, 0.497, 24.428], [8.036, 9.887, 17.592], [7.5, 10.069, 20.749], [2.154, 7.196, 19.487], [2.286, 8.336, 23.325], [9.287, 3.089, 23.344], [9.285, 4.463, 24.814], [2.288, 1.648, 24.864], [9.357, 7.393, 19.53], [5.787, 8.335, 23.324], [0.445, 9.972, 20.825], [2.541, 2.144, 19.52], [5.856, 2.155, 19.464], [5.658, 7.278, 17.915], [4.261, 4.982, 20.735], [4.118, 9.841, 20.744], [7.536, 5.755, 24.439], [4.036, 5.755, 24.438], [5.699, 8.714, 21.141], [9.286, 6.904, 24.86], [5.785, 9.709, 24.792], [5.29, 4.844, 13.962], [2.284, 4.463, 24.813], [5.788, 3.087, 23.345], [2.815, 9.042, 16.26], [9.013, 3.533, 17.202], [0.773, 3.019, 18.828], [0.536, 5.754, 24.438], [0.756, 2.573, 15.902], [4.034, 4.495, 22.859], [0.537, 0.498, 24.428], [9.334, 0.501, 20.537], [5.788, 0.736, 20.972], [3.851, 7.927, 13.986], [0.535, 4.496, 22.858], [5.786, 4.463, 24.813], [7.537, 4.497, 22.858], [2.449, 8.478, 21.223], [0.537, 1.973, 23.049], [9.289, 9.708, 24.793], [2.285, 6.904, 24.858], [7.28, 0.526, 16.003], [4.037, 7.218, 23.043], [0.535, 7.218, 23.041], [9.287, 8.334, 23.325], [9.254, 8.568, 21.247], [9.316, 3.424, 21.194], [2.288, 3.087, 23.344], [9.287, 1.647, 24.866], [7.536, 7.218, 23.042], [7.538, 1.973, 23.05], [7.725, 6.197, 18.579], [2.36, 5.762, 20.879], [0.428, 4.582, 20.756], [5.789, 1.647, 24.867], [2.288, 9.71, 24.793], [9.185, 5.922, 20.936], [7.672, 8.721, 19.23], [4.032, 9.743, 22.84], [6.837, 4.953, 14.649], [0.449, 5.992, 19.233], [2.117, 0.911, 17.735], [2.449, 5.701, 14.429], [5.362, 1.871, 13.924], [6.696, 7.008, 14.38], [9.492, 8.141, 17.511], [4.505, 0.634, 16.149], [7.711, 4.728, 17.579], [5.186, 9.2, 17.831], [7.089, 8.199, 16.639], [10.376, 2.347, 17.332], [5.975, 1.659, 15.705], [6.291, 5.182, 16.583], [3.048, 9.091, 18.934], [5.554, 8.114, 13.542], [3.479, 10.17, 17.494], [1.041, 7.782, 14.924], [0.541, 8.572, 19.424], [7.229, 0.715, 18.857], [8.618, 7.463, 16.151], [2.021, 6.672, 17.219], [9.074, 8.782, 15.056], [5.973, 5.915, 20.884], [6.048, 9.695, 13.934], [2.191, 0.578, 20.691], [8.595, 5.745, 15.884], [4.411, 6.965, 16.317], [2.696, 7.125, 15.68], [5.776, 2.565, 17.2]]}, "run_times": ["melt and quench of 2 cells with the learned potential PET-MAD, 64 runs (174 atoms): 2,269 to 6,109 s each on 4 vCPUs (AMD EPYC, Intel Xeon).", "r²SCAN relaxation, 127 runs (174 atoms): 127 to 1,361 s each on 16 vCPUs (AMD EPYC, Intel Xeon).", "HSE06 single point, 4 runs (174 atoms): 421 to 807 s each on 16 vCPUs (AMD EPYC, Intel Xeon)."]}